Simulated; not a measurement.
{"fragment": "CH3", "formula": "CH3", "covered_by": "Cl*, 10 in the cell, or 6.3 a nm²", "face": "PtSi(011)", "about": "Part of a network of reactions for the thermal atomic layer deposition of PtSi on itself. The slab was cut from the crystal at rev-vdW-DF2's lattice (a = 5.657, b = 3.626, c = 5.967 Å), and is 8.2 Å thick, with its lowest 50% of atoms held and Si outermost. In rev-vdW-DF2 it had the lowest surface energy of 37 endings of 9 low-index faces that aren't polar, each in its smallest cell, at chemical potentials midway between those of the film's equilibria with its two neighbouring solids. In rev-vdW-DF2's tests of this slab with Cl, CO and an adatom, a finer k-mesh than the energies' moved an energy of adsorption by up to 0.02 eV (1.4%), and more held layers by 0.11 eV (9.7%), where the percentages are of those energies' mean size.", "method": "Plane-wave PAW DFT in our DFT code. rev-vdW-DF2 made the structures and vibrations, from starts that learned potentials proposed, and r²SCAN+rVV10, optB88-vdW and RPBE are single points on those structures. optB88-vdW is close kin to rev-vdW-DF2, so their agreement shows little. RPBE has no dispersion, so it binds large fragments too weakly, to the slab and to each other. A star marks what is adsorbed. Energies are electronic, with no zero-point energy unless they say so. PET-MAD ran with D3 dispersion. The slab is Pt48Si48, with its lowest 48 atoms held, in a cell of 1.58 nm² by 25 Å, with a dipole correction. Its k-mesh is 2×2 shifted for structures and 2×2 shifted for energies, which are extrapolated from a Gaussian smearing of 0.2 eV. Each energy had a search for lower electronic states. rev-vdW-DF2's also tested for a magnet, and the other methods have spin only where it found one. In a bond or a structure the slab's atoms are marked (s) and the layer's (l), and z is from the slab's highest atom under the layer alone. Atoms count as bonded within 1.22 times the sum of their covalent radii plus 0.1 Å, and hollows of different stacking aren't told apart. Wavenumbers are with the slab held still, so by the reduced mass the stretch of a bond to one of its atoms is too low, by up to about half where that atom is much the lighter. The layer is held still too, so the stretch of a heavy atom's bond to one of its light atoms can be several times too low. The layer's copies are spectators, and whatever the equation names is added to them. Every structure has that same count, which stay whole on the slab but are arranged anew, and its energy is taken against the layer alone, as its own search arranged it, which needn't be the lowest way. What is added can squeeze the spectators into the rest of a small cell, which can cost more than on a wide face at this coverage. Only a metal atom that is added, bare or in a complex, may bond to spectators, and not if one of its ligands is their like. Any other bond to one counts as another species, and so as another step. Whether such a layer would form, or last at a process's temperature, isn't tested here.", "the_layer_alone_in_rev-vdW-DF2": {"copies_by_their_bonds": {"Cl to 1 Si": 8, "Cl to 1 Pt and 1 Si": 2}}, "known_errors": ["Against 9 binding energies of H, O and small molecules on Ru, Rh and Ir, derived from measurements, the mean absolute error was 0.33 eV (29% of the mean size) in rev-vdW-DF2, 0.49 (43%) in r²SCAN+rVV10, 0.33 (29%) in optB88-vdW and 0.29 (25%) in RPBE. In rev-vdW-DF2, all of them were too strong. RPBE's error is mostly that of NH₃ and two alkanes, which it binds too weakly or not at all. In rev-vdW-DF2, 7 differences between them of over 0.2 eV (0.61 on average) were 25% off, and 100% had the right sign. So rev-vdW-DF2 missed our pass mark (0.2 eV and 25%, with differences under 50% off and 85% right in sign). Trends between faces are barely tested. No measured case had a halogen, a precursor or a large ligand, or was on Mo or a compound.", "That check is of clean faces. Among spectators only two values were checked, water's binding among O on Ru and CO's barrier to burning among O on Rh (with 0.44 of a layer, against the measured 0.5), and the mean absolute error was 0.18 eV (20% of the mean size) in rev-vdW-DF2, 0.33 (37%) in r²SCAN+rVV10, 0.18 (21%) in optB88-vdW and 0.27 (30%) in RPBE. These are too few for a pass.", "A lower arrangement may exist. A fragment that is no step's reactant has seldom had such a start.", "Of 161 random states and tops on covered faces, a search twice as long from another seed found one lower by over 0.1 eV for 29 (18%), by 1.12 eV at most, and only a higher one for 25. It found one for 1 of the 2 that had none.", "In 14 random cases with no spin in the narrower cells, VASP's r²SCAN+rVV10 gave the saddles' heights over their two ends within 0.008 eV of this program's on average (1.0% of their mean size), and 0.04 eV at worst."], "search": "The learned potential PET-MAD relaxed 116 starts, and then 64 changes to the lowest. Some were set aside, as it bonded to a spectator (9 starts); a spectator rose out of contact with the slab (5 starts). Another learned potential relaxed the lowest again. DFT relaxed 4 of the proposed structures.", "reaction": "CH3(g) → CH3*", "its_energy_eV": {"covered": {"rev-vdW-DF2": -1.76, "r²SCAN+rVV10": -1.57, "optB88-vdW": -1.81, "RPBE": -1.04, "range": "0.77 eV, 50% of their mean size (0.24 eV without RPBE)", "signs": "agree"}, "clean": {"rev-vdW-DF2": -3.03, "r²SCAN+rVV10": -3.08, "optB88-vdW": -2.99, "RPBE": -2.65}}, "rise_from_the_clean_face_eV": {"rev-vdW-DF2": 1.27, "r²SCAN+rVV10": 1.51, "optB88-vdW": 1.18, "RPBE": 1.62, "range": "0.44 eV, 32% of their mean size (0.33 eV without RPBE)", "signs": "agree"}, "in_rev-vdW-DF2": {"bonded": "C to 1 Si", "bonded_on_the_clean_face": "C to 1 Si", "bonds_to_the_slab_Å": {"C1–Si(s)": [1.88]}, "own_bonds_Å": {"C1–H2": 1.1, "C1–H3": 1.1, "C1–H4": 1.1}, "bader_charge_e": -0.58, "bader_charges_e": {"C1": -0.71, "H2": 0.04, "H3": 0.04, "H4": 0.05}, "work_function_eV": {"the_layer_alone": 5.53, "with_it": 5.35}, "to_the_nearest_spectators_Å": ["C1–Cl(l) 3.09", "H4–Cl(l) 3.17", "H2–Cl(l) 3.45"], "structure_Å": "C1 0.00 0.00 1.62; H2 0.88 -0.61 1.38; H3 -0.72 -0.60 2.20; H4 0.31 0.88 2.21; Si(s) -0.84 0.58 0.04; Cl(l) -2.49 1.71 0.96; Cl(l) 3.12 2.24 1.67; Cl(l) 3.83 -2.39 1.59"}, "notes_on_the_results": {"doubts": ["CH3*, with the layer, moves an atom of the slab by about 0.82 Å, so it doesn't simply lie on the face as that was cut."]}, "run_times": ["a search for a fragment's layers with the learned potential PET-MAD (120 atoms): 2,849 s on 16 vCPUs (AMD EPYC).", "anneals by molecular dynamics, and relaxations with a learned potential, and not DFT (106 atoms): 111 s on one shared H100.", "relaxations with a learned potential, and not DFT, 2 runs (106 to 110 atoms): 1 to 2 s each on one shared H100.", "rev-vdW-DF2 relaxation of a slab in our DFT code, 9 runs (106 to 110 atoms): 107 to 364 s each on 16 vCPUs (AMD EPYC, Intel Xeon).", "rev-vdW-DF2 single point on a slab in our DFT code, with a search for lower electronic states, 3 runs (106 to 110 atoms): 44 to 606 s each on 16 vCPUs (AMD EPYC, Intel Xeon).", "a search for a fragment's poses with the learned potential PET-MAD (100 atoms): 195 s on 16 vCPUs (Intel Xeon).", "a search for a fragment's poses among spectators with the learned potential PET-MAD (110 atoms): 524 s on 16 vCPUs (AMD EPYC).", "r²SCAN+rVV10 single point on a slab in our DFT code, with a search for lower electronic states, 2 runs (106 to 110 atoms): 201 to 267 s each on 16 vCPUs (AMD EPYC).", "optB88-vdW single point on a slab in our DFT code, with a search for lower electronic states, 2 runs (106 to 110 atoms): 47 to 69 s each on 16 vCPUs (AMD EPYC).", "RPBE single point on a slab in our DFT code, with a search for lower electronic states, 2 runs (106 to 110 atoms): 41 to 75 s each on 16 vCPUs (AMD EPYC, Intel Xeon).", "rev-vdW-DF2 force constants of an adsorbate by finite differences in our DFT code (110 atoms): 497 s on 16 vCPUs (AMD EPYC)."]}